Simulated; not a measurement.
{"formula": "LaAuZnGe2", "space_group": "I-4m2", "property": "relaxed structure and formation energy", "method": {"name": "r²SCAN", "program": "dft", "known_error": "On alloys and other crystals with few anions or none in our tests, it missed measured formation enthalpies by 0.05 eV per atom and volumes by 1.5% on average. Its competing phases and elements may have used any of our builds. Put on one zero, their energies agreed within 0.13 meV per atom in nine of ten, but about one magnetic run in fifty ended in another state."}, "notes": ["A learned potential took the relaxation's first steps, and DFT finished it. No distortion of lower symmetry was looked for, except any that an order of spins or orbitals brings, so the crystal may be unstable against one.", "The values with spin–orbit coupling rest on a further run, with no atom moved. All the others leave it out.", "The hull is built from a list of measured and predicted phases of these elements, in the same method. Most of those were relaxed by a learned potential and then loosely by DFT, which in a few left the potential's cell as it was.", "In our tests the cohesive energies of 22 transition metals missed by 0.4 eV per atom on average, and a compound carries its elements' errors in proportion.", "The states at the Fermi level are averaged over about 0.1 eV.", "The formation energy is relative to double hcp La, fcc Au, hcp Zn and diamond Ge.", "Our list of phases has no other structure of this formula, so none was compared."], "values": {"formation_energy_eV_per_atom": -0.591, "energy_above_hull_meV_per_atom": 27, "cohesive_energy_eV_per_atom": 3.91, "band_gap_eV": 0.0, "states_at_fermi_level_per_eV_per_atom": 0.25, "unenhanced_sommerfeld_coefficient_mJ_per_K2_per_mol_of_atoms": 0.58, "density_g_per_cm3": 8.94, "volume_Å3_per_atom": 20.31, "magnetic_order": "none", "formation_energy_with_spin_orbit_eV_per_atom": -0.601, "band_gap_with_spin_orbit_eV": 0.0, "states_at_fermi_level_with_spin_orbit_per_eV_per_atom": 0.25, "dimensions_of_bonding": 3, "is_polar": false, "nearest_neighbours_Å": {"Ge–Ge": 2.47, "Au–Ge": 2.6, "Zn–Ge": 2.6, "La–Ge": 3.35}, "neighbours": {"La": "8 Ge at 3.35 Å, 4 Au at 3.42 Å and 4 Zn at 3.42 Å [2 more Ge at 4.00 Å]", "Au": "4 Ge at 2.60 Å, 4 Zn at 3.11 Å and 4 La at 3.42 Å", "Zn": "4 Ge at 2.60 Å, 4 Au at 3.11 Å and 4 La at 3.42 Å", "Ge": "1 Ge at 2.47 Å, 2 Au at 2.60 Å, 2 Zn at 2.60 Å and 4 La at 3.35 Å [1 more La at 4.00 Å]"}, "lowest_mixture_of_other_formulas": [{"formula": "LaAuZn2Ge", "space_group": "I4mm", "share_of_atoms": 0.5, "formation_energy_eV_per_atom": -0.649, "structure_is_by_analogy": true}, {"formula": "LaAuGe", "space_group": "P6_3mc", "share_of_atoms": 0.3, "formation_energy_eV_per_atom": -0.977, "structure_is_from": "the Materials Project"}, {"formula": "Ge", "share_of_atoms": 0.2}], "energy_above_that_mixture_meV_per_atom": 27}, "structure": {"cell": {"a": 4.404, "c": 10.474}, "sites": [["La", "2a", 0, 0, 0], ["Au", "2c", 0, 0.5, 0.25], ["Zn", "2d", 0, 0.5, 0.75], ["Ge", "4e", 0, 0, 0.382]], "relaxed_in": "r²SCAN", "before_relaxation": {"source": "a calculated one from the Alexandria database", "space_group": "I-4m2", "cell": {"a": 4.355, "c": 10.96}, "sites": [["La", "2a", 0, 0, 0], ["Au", "2c", 0, 0.5, 0.25], ["Zn", "2d", 0, 0.5, 0.75], ["Ge", "4e", 0, 0, 0.3854]]}}, "notes_on_the_results": {"notes": ["The relaxed crystal is itself among the listed phases, one from Alexandria.", "No lower state came from starting with parallel spins.", "Its electrons could fill whole bands, but these overlap the next by at least 1.30 eV."]}, "run_times": {"relaxation_and_ground_state": ["The learned potential PET-MAD, first guess at the structure, which DFT may not use (5 atoms): 14 s on 4 vCPUs (AMD EPYC).", "r²SCAN single point, 5 runs (5 atoms): from 8 s (400 k-points, light settings) to 14 s (400 k-points, spin-polarised, light settings) on 4 vCPUs (AMD EPYC), summing to 60 s.", "r²SCAN relaxation, 2 runs (5 atoms): 22 s (400 k-points, 7 steps) and 22 s (864 k-points, 5 steps) on 4 vCPUs (AMD EPYC).", "r²SCAN single point with band energies (5 atoms, 512 k-points, bands at 199 k-points): 25 s on 4 vCPUs (AMD EPYC).", "r²SCAN single point with density of states (5 atoms, 243 k-points, 1,944-point k-mesh for the density of states): 20 s on 4 vCPUs (AMD EPYC).", "r²SCAN+SOC single point with density of states (5 atoms, 243 k-points, 1,944-point k-mesh for the density of states): 21 s on 16 vCPUs (AMD EPYC).", "Together these used 16 vCPU-minutes."]}}